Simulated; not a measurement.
{"formula": "Tl2VHCl6", "space_group": "P2_1/c", "property": "relaxed structure and formation energy", "method": {"name": "r²SCAN+U+rVV10 (U = 1 eV on V)", "program": "our DFT code", "known_error": "On oxides and halides with a U in our tests, it missed measured formation enthalpies by 0.03 eV per atom and volumes by 2% on average. Its competing phases and elements may have used any of our builds. Put on one zero, their energies agreed within 0.13 meV per atom in nine of ten, but about one magnetic run in fifty ended in another state."}, "notes": ["A learned potential took the relaxation's first steps, and DFT finished it. No distortion of lower symmetry was looked for, except any that an order of spins or orbitals brings, so the crystal may be unstable against one.", "The values with spin–orbit coupling rest on a further run, with no atom moved and the spins started along c. All the others leave it out. In our tests on six compounds, our DFT code and VASP differed by 0.01 eV per atom on average in the coupling's effect on the formation energy.", "The hull is built from a list of measured and predicted phases of these elements, in the same method. Most of those were relaxed by a learned potential and then loosely by DFT, which in a few left the potential's cell as it was.", "The energies of the metals with a U, and of O₂, F₂ and Cl₂, each have a shift that is fitted to measured formation enthalpies.", "A label such as Cl1 counts that element's sites, in the structure's order.", "Our list of phases has no other structure of this formula, so none was compared.", "In our tests on five chlorides and bromides, the gap in r²SCAN with a U was up to 1.5 eV too narrow.", "r²SCAN+U+rVV10 can choose the wrong magnetic order, or give one to a crystal that really has none."], "caution": "Some of these results are doubtful; see the notes after them.", "structure": {"cell": {"a": 6.26, "b": 10.401, "c": 8.528, "beta": 112.72}, "sites": [["Tl", "4e", 0.4852, 0.2148, 0.6136], ["V", "2a", 0, 0, 0], ["H", "2b", 0.5, 0, 0], ["Cl", "4e", 0.11, 0.7192, 0.5338], ["Cl", "4e", 0.2675, 0.0382, 0.8549], ["Cl", "4e", 0.2864, 0.0502, 0.2693]], "relaxed_in": "r²SCAN+U+rVV10 (U = 1 eV on V)", "before_relaxation": {"source": "a calculated one from the Alexandria database", "space_group": "P2_1/c", "cell": {"a": 6.343, "b": 11.082, "c": 9.326, "beta": 119.24}, "sites": [["Tl", "4e", 0.4208, 0.1981, 0.5981], ["V", "2a", 0, 0, 0], ["H", "2b", 0.5, 0, 0], ["Cl", "4e", 0.1419, 0.7017, 0.5392], ["Cl", "4e", 0.2473, 0.0496, 0.8701], ["Cl", "4e", 0.324, 0.0561, 0.2605]]}}, "values": {"formation_energy_eV_per_atom": -1.177, "energy_above_hull_meV_per_atom": 29, "band_gap_eV": 1.39, "gap_is_direct": false, "least_direct_gap_eV": 1.42, "density_g_per_cm3": 4.37, "volume_Å3_per_atom": 25.61, "magnetic_order": "ferromagnetic", "kind_of_order_is_decided_in_this_method": false, "net_moment_μB_per_formula_unit": 2.0, "formation_energy_with_spin_orbit_eV_per_atom": -1.14, "band_gap_with_spin_orbit_eV": 1.38, "dimensions_of_bonding": 3, "is_polar": false, "nearest_neighbours_Å": {"H–Cl": 1.55, "V–Cl": 2.36, "Tl–Cl": 3.09}, "neighbours": {"Tl": "9 Cl at 3.09 to 3.67 Å", "V": "6 Cl (2 at 2.36, 2 at 2.37 and 2 at 2.47 Å) [VCl₆ octahedron]", "H": "2 Cl at 1.55 Å (180° apart)", "Cl1": "1 V at 2.37 Å and 3 Tl (1 at 3.10, 1 at 3.31 and 1 at 3.51 Å)", "Cl2": "1 H at 1.55 Å, 1 V at 2.47 Å and 3 Tl (1 at 3.32, 1 at 3.41 and 1 at 3.67 Å)", "Cl3": "1 V at 2.36 Å and 3 Tl (1 at 3.09, 1 at 3.21 and 1 at 3.25 Å)"}, "lowest_mixture_of_other_formulas": [{"formula": "Tl3V2Cl9", "space_group": "P6_3/mmc", "share_of_atoms": 0.7, "formation_energy_eV_per_atom": -1.391, "structure_is_by_analogy": true}, {"formula": "TlHCl2", "space_group": "I4/mcm", "share_of_atoms": 0.2, "formation_energy_eV_per_atom": -0.874, "structure_is_by_analogy": true}, {"formula": "HCl", "space_group": "Cmc2_1", "share_of_atoms": 0.1, "formation_energy_eV_per_atom": -0.576, "structure_is_from": "the Materials Project"}], "energy_above_that_mixture_meV_per_atom": 29}, "notes_on_the_results": {"notes": ["The lowest orders that were compared lie within 1 meV per magnetic atom of each other, so in this method the crystal would order only below about 10 K, if at all, unless other pairs of spins couple more strongly.", "The crystal's relaxation moved far from the starting structure.", "Through its 9 Cl, Tl shares faces with 2 Tl and 1 V, edges with 4 Tl and 2 V, and corners with 4 Tl and 2 V. Through its 6 Cl, V shares faces with 2 Tl, edges with 4 Tl, and corners with 4 Tl.", "The formation energy is relative to hcp Tl, V's fitted energy, H₂ molecules and Cl₂'s fitted energy.", "The magnetic order is undecided, since the lowest states are too close to rank with confidence.", "The gap depends on the order: in r²SCAN+U+rVV10 and on the same k-points, another state, with opposed spins and no net moment, has a gap that is 0.09 eV wider.", "Occupations of the d shells' natural orbitals, out of 1 for each spin, with U = 1 eV on V: V, majority 0.99 × 2, 0.34, 0.22, 0.17 and minority 0.25, 0.20, 0.10, 0.06 × 2.", "The electrons with a U may settle in several states, and this is the lowest that a search found in this cell.", "The band gap is indirect, from a point near k = (0.41, 0, −0.3) to Γ. Both edges of the gap belong to the majority spin. The least direct gap within one spin lies at a point near k = (0.41, 0, −0.3). Here k is in the reciprocal axes of the conventional cell."]}, "run_times": {"relaxation_and_ground_state": ["The learned potential PET-OMat, first guess at the structure, which DFT may not use (20 atoms): 8 s on 4 vCPUs (Intel Xeon).", "Our DFT code, r²SCAN+U+rVV10 single point, 17 runs (spin-polarised): from 9 s (20 atoms, 60 k-points, light settings) to 53 s (40 atoms, 24 k-points, light settings) on 16 vCPUs, summing to 5.7 min.", "Our DFT code, r²SCAN+U+rVV10 single point, 3 runs (20 atoms, light settings): from 25 s (20 k-points) to 35 s (12 k-points, spin-polarised) on 4 vCPUs (Intel Xeon), summing to 87 s.", "Our DFT code, r²SCAN+U+rVV10 search for the lowest filling of the orbitals, 2 runs (20 atoms, 6 k-points, spin-polarised, light settings): 38 s to 3.4 min each on 4 vCPUs (Intel Xeon).", "Our DFT code, r²SCAN+U+rVV10 relaxation, 6 runs (spin-polarised): from 16 s (20 atoms, 20 k-points, 2 steps) to 81 s (40 atoms, 48 k-points, 2 steps) on 16 vCPUs, summing to 4.1 min.", "Our DFT code, r²SCAN+U+rVV10 single point with band energies, 4 runs (20 atoms, spin-polarised): from 16 s (96 k-points, bands at 25 k-points) to 49 s (96 k-points, bands at 71 k-points) on 16 vCPUs, summing to 2.1 min.", "Our DFT code, r²SCAN+U+rVV10+SOC single point with band energies (20 atoms, 12 k-points, bands at 17 k-points): 17 s on 16 vCPUs (AMD EPYC).", "Together these used 3.6 vCPU-hours."]}}